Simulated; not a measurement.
{"film": "amorphous HfAl₂O₅", "guest": "Al", "method": "Plane-wave PAW DFT in our DFT code, at Γ, in fixed periodic cells with one added atom of the guest. Many starts were proposed by a learned potential, and r²SCAN found every structure here, with a cutoff of 330 eV, coarse grids and a held total spin. Energies are single points at those structures, with a free spin and the program's search for lower electronic states, in r²SCAN, r²SCAN+rVV10 and PBEsol at 570 eV, and in HSE06 and DD-PBE0 at 510 eV. (The cutoffs are smooth, and the program's warnings quote their upper ends, 10% higher.) Another method may prefer another site, spin or path than r²SCAN's. DD-PBE0 is PBE0 with 1/ε∞ of exact exchange, here 0.3. A full shell with a wide gap was tested for a magnetic state only in r²SCAN. There is no spin–orbit coupling, and no thermal or zero-point term. A cell's highest filled and lowest empty Kohn–Sham levels are given where they lie at the guest, shifted for its images, which can put them outside the gap.", "cells": "The film is modelled by 6 periodic cells, with no surface, which were chosen from 8 for a low energy and a wide gap. First the learned potential PET-MAD-S 1.6 quenched them from the melt at a median rate of about 70 K/ps, with springs to keep hot anions from pairing. r²SCAN, in an earlier build of our DFT code, then aged each by keeping whichever of over 100 local disturbances lowered it, and r²SCAN+rVV10 relaxed it to zero stress. This record uses 2 of them.", "check_against_measurements": "We found no measured energy of solution or charge level to check these against. Ten ions' bonds in silica, two silicate glasses and As₂Se₃ were a mean of 3.7% from those in X-ray absorption, and mostly too long, which missed our mark of 3%. The measured ions have compensating charges nearby, which these lack, and six are in a glass of another composition.", "known_errors": "Cells scatter by a median 0.14 eV, and in 10 trials another seed's first search moved the stablest energy by a mean of 0.15 eV (each about 6% of a typical one), and at worst by 0.65 eV. In cells four times as large, 9 energies at charge +1 moved by a mean of 0.02 eV (about 1%), 16 at +2 by 0.10 eV (2%), and 10 at higher charges by 0.25 eV (5%), and at worst by 0.53 eV. About a tenth of charged sites have a potential that is centred away from the guest, and can be further off. VASP's r²SCAN, at the same structures, differed from 21 energies of solution by a mean of 0.04 eV (1.5%). A search twice as hard found a site over 0.1 eV lower for 16 of 81 charges, and ended that much higher for 3. Real films have rarer and deeper sites, and other defects, than a few small cells do, and their density may differ.", "film_alone": {"atoms_in_a_cell": {"Al": 28, "Hf": 14, "O": 70}, "density_g_per_cm3": 5.83, "r²SCAN_permittivity_at_Γ_as_a_median_of_three_cells": {"static": 13.56, "optical": 3.38}, "gap_at_Γ_eV": {"r²SCAN": 4.77, "r²SCAN+rVV10": 4.72, "PBEsol": 4.12, "HSE06": 5.89, "DD-PBE0": 7.15}}, "definitions": "An energy of solution is that of moving one atom from its own crystal (fcc Al, relaxed in each semilocal method on a dense mesh), or from the vacuum, to the lowest site found in a cell. Any electrons go to or from the middle of that method's gap. A real contact sets another Fermi level, and each eV higher adds the charge × 1 eV, so a negative energy needn't mean that the metal dissolves. A charge is the whole cell's, and needn't be the guest's oxidation state. Its images are corrected by Kumagai and Oba's scheme. Charges from 0 to +3 were tried. A learned potential relaxed over 100 starts in a cell, in its voids and its bonds, and at each charge r²SCAN relaxed the lowest few and some others. In cell 2 r²SCAN also started from low sites found there for Ru, Ti and Ir. The guest replaces no atom, so a slow reaction with the film could end lower. A charge has values only if r²SCAN leaves no loose electron, hole or spin in the film in at least half of the cells, though the film's own bonds may take up or give a pair of electrons. A level under 0 or over the gap lies in a band. Two of the film's atoms count as bonded up to 0.33 Å over their covalent radii's sum, unless both are Si, Ge, B or P and they share two or more N, O or C neighbours. A bond is listed as broken or made only if their distance also changes by over 0.5 Å, and a metal's contacts with metals, Si or Ge aren't listed.", "stablest_charge_at_mid-gap": {"r²SCAN": "+3", "r²SCAN+rVV10": "+3", "PBEsol": "+3", "HSE06": "+3", "DD-PBE0": "+3"}, "its_mean_energy_of_solution_eV": {"from_its_crystal": {"r²SCAN": -3.97, "r²SCAN+rVV10": -4.16, "PBEsol": -3.68}, "from_the_free_atom": {"r²SCAN": -7.56, "r²SCAN+rVV10": -7.9, "PBEsol": -7.49, "HSE06": -7.96, "DD-PBE0": -8.29}}, "references'_moments_μB": {"the_free_atom": 1.0}, "methods_agree_on": {"the_sign_from_its_crystal": true, "the_sign_from_the_free_atom": true}, "by_charge": {"+3": {"mean_from_its_crystal_eV": {"r²SCAN": -3.97, "r²SCAN+rVV10": -4.16, "PBEsol": -3.68}, "mean_from_the_free_atom_eV": {"r²SCAN": -7.56, "r²SCAN+rVV10": -7.9, "PBEsol": -7.49, "HSE06": -7.96, "DD-PBE0": -8.29}, "r²SCAN_lowest_sites": {"cell 1": {"from_its_crystal_eV": -3.56, "charge_correction_in_that_eV": 0.89, "film's_bonds_changed": {"broken": {"Al–O": 10, "Hf–O": 4}, "made": {"Al–O": 2, "Hf–O": 6}}, "neighbours_Å": "O 1.73, O 1.77, O 1.78, O 1.83", "guest's_Bader_charge_e": 2.58, "cell's_moment_μB": 0, "atoms_within_3.6_Å_of_the_guest_xyz": "O 0.37 -1.68 -0.06; O 0.02 0.76 1.60; O -1.71 0.20 -0.45; O 1.14 0.88 -1.13; O 2.64 -0.11 0.60; O -0.36 2.69 -0.48; Al 0.65 2.64 1.06; Al 1.83 -2.15 0.87; O -0.28 -0.09 -3.04; O -1.95 -1.77 1.57; Al 2.89 0.69 -0.98; Al 2.00 0.30 2.49; Hf 0.06 2.05 -2.47; O 1.51 -1.49 2.47; Hf -2.29 2.37 -0.13; Al -1.21 1.42 2.90; Hf -0.97 -3.32 0.36; Hf -2.31 -0.27 -2.61; O -1.98 1.80 -2.27; Hf -3.41 -0.63 0.67; O -1.21 -2.35 -2.36; O -2.93 1.21 1.62; Al 0.37 -1.83 -3.08"}, "cell 2": {"from_its_crystal_eV": -4.38, "charge_correction_in_that_eV": 0.6, "film's_bonds_changed": {"broken": {"Al–O": 11, "Hf–O": 14}, "made": {"Al–O": 8, "Hf–O": 14}}, "neighbours_Å": "O 1.78, O 1.81, O 1.83, O 1.88, O 1.92", "guest's_Bader_charge_e": 2.59, "cell's_moment_μB": 0, "atoms_within_3.6_Å_of_the_guest_xyz": "O -0.79 0.97 -1.26; O 1.79 0.31 0.07; O -1.54 -0.74 0.66; O -0.27 1.12 1.49; O 0.11 -1.62 -1.03; Al -1.29 -0.08 2.36; Al 2.38 0.00 -1.52; Hf -1.71 -2.34 -0.57; Al -0.95 2.69 1.11; O -0.25 -1.55 2.78; Al -0.21 1.51 -2.84; O 1.51 0.78 -2.77; Hf -2.89 0.95 -1.48; O -2.61 -1.13 -1.87; O 0.28 3.47 -0.03; O 2.50 -1.72 -1.80; O 2.39 0.12 2.60; O -2.65 2.29 0.49; Al 3.33 0.46 1.13"}}}}, "charges_with_no_value": {"0": "In r²SCAN an electron lies in the film, away from the guest, in most or all of the cells.", "+1": "In r²SCAN an electron lies in the film, away from the guest, in most or all of the cells.", "+2": "In r²SCAN an electron lies in the film, away from the guest, in most or all of the cells."}, "run_times": ["the guest's starting places, by geometry alone, 2 runs: 6 s each on 4 vCPUs (AMD EPYC).", "relaxations with a learned potential, and not DFT, 16 runs (113 atoms): 6 to 29 s each on one shared H100.", "relaxations at each charge, in r²SCAN at the searches' cutoff, in our DFT code, 2 runs (113 atoms): 36 to 43 s each on one H100.", "relaxations at each charge, in r²SCAN at the searches' cutoff, in our DFT code, 3 runs (113 atoms): 1 to 385 s each on 4 vCPUs (AMD EPYC 9755, Intel Xeon).", "single points in r²SCAN, then r²SCAN+rVV10, then PBEsol, with the search for lower states, in our DFT code, 4 runs (112 to 113 atoms): 82 to 155 s each on 8 vCPUs (AMD EPYC, AMD EPYC 9755).", "single points in HSE06, then DD-PBE0, with the search for lower states, in our DFT code, 2 runs (112 atoms): 20 to 22 s each on one H200.", "relaxations of the film with the guest taken out, in r²SCAN at the searches' cutoff, in our DFT code, 3 runs (112 atoms): 222 to 422 s each on 4 vCPUs (AMD EPYC 9755).", "single points in r²SCAN, with the search for lower states, in our DFT code, 3 runs (112 atoms): 69 to 161 s each on 8 vCPUs (AMD EPYC 9755).", "single points in HSE06, then DD-PBE0, with the search for lower states, in our DFT code, 2 runs (113 atoms): 16 to 19 s each on one H100.", "the free atom in r²SCAN, in our DFT code (1 atoms): 227 s on 8 vCPUs (AMD EPYC).", "the free atom in r²SCAN+rVV10, in our DFT code (1 atoms): 298 s on 8 vCPUs (AMD EPYC).", "the free atom in PBEsol, in our DFT code (1 atoms): 52 s on 8 vCPUs (AMD EPYC).", "the free atom in HSE06, in our DFT code (1 atoms): 107 s on 8 vCPUs (AMD EPYC).", "the free atom in DD-PBE0, in our DFT code (1 atoms): 128 s on 8 vCPUs (AMD EPYC).", "the guest's own crystal, relaxed in r²SCAN, in our DFT code (1 atoms): 9 s on 8 vCPUs (AMD EPYC).", "the guest's own crystal, relaxed in r²SCAN+rVV10, in our DFT code (1 atoms): 8 s on 8 vCPUs (AMD EPYC).", "the guest's own crystal, relaxed in PBEsol, in our DFT code (1 atoms): 6 s on 8 vCPUs (AMD EPYC)."]}